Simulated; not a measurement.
{"formula": "Sc2ZrN", "space_group": "Immm", "property": "surface energy and work function", "of": {"face": "(0 1 1)", "terminations": ["Sc, with N at 0.62 Å beneath it as cut", "Zr, with Sc at 1.42 Å beneath it as cut"]}, "method": {"name": "r²SCAN on a slab", "program": "dft", "known_error": "In our r²SCAN tests, work functions were 0.2 eV too low on average and up to 0.7 (37 faces of 16 crystals), and five elements' mean surface energies within 21% of measurement; compounds' are untested."}, "notes": ["The surface stress is rough: in our test on one face of a metal, it went from 0.8 to 1.9 N/m with the mesh and the thickness.", "The cut breaks 27.8 Sc–Zr (3.16 to 3.48 Å), 11.1 Sc–Sc (3.40 Å) and 5.6 Zr–N (2.24 Å) bonds per nm², for the two new faces together.", "The slab's two sides differ, so its energy and stress are their means, and any pair of numbers is in the order of the terminations.", "The slab is bare and stoichiometric. A learned potential (PET-OMat) chose its cut and starting positions, from which r²SCAN relaxed it, with its middle held. A reconstruction may have been missed, and no other thickness was tried."], "structure": {"cell": {"a": 3.282, "b": 4.475, "c": 9.999}, "sites": [["Sc", "4i", 0, 0, 0.3481], ["Zr", "2a", 0, 0, 0], ["N", "2d", 0.5, 0, 0.5]], "relaxed_in": "r²SCAN", "starting_structure": "a calculated one from the Alexandria database", "slab": {"atoms": 16, "thickness_A": 16.3, "surface_cell": {"a": 3.28, "b": 5.72, "gamma": 73.3}}}, "values": {"mean_surface_energy_J_per_m2": 1.66, "work_function_eV": [3.13, 3.25], "mean_tensile_surface_stress_averaged_over_directions_N_per_m": 1.7, "outer_atoms_move_out_from_slab_middle_A": [{"Sc": -0.04}, {"Zr": -0.19}]}, "ground_state": {"method": "r²SCAN", "program": "dft", "energy_above_hull_meV_per_atom": 106, "magnetic_order": "none"}, "notes_on_the_results": {"notes": ["Another cut of this face gives 1.63 J/m²."]}, "run_times": {"this_property": ["The learned potential PET-OMat, first guess at the structure, which DFT may not use (4 atoms): 8 s on 4 vCPUs (Intel Xeon).", "The learned potential PET-OMat, screening and relaxations of candidate slabs, 3 runs (at most 112 atoms): from 25 s (1 face) to 3.0 min (14 faces) on 16 vCPUs, summing to 3.9 min.", "r²SCAN relaxation in a fixed cell (12 atoms, 99 k-points, cell with vacuum, 5 steps): 23 s on 4 vCPUs (AMD EPYC 9R45).", "r²SCAN relaxation in a fixed cell, 3 runs (cell with vacuum): from 49 s (20 atoms, 81 k-points, 7 steps) to 84 s (32 atoms, 44 k-points, 7 steps) on 16 vCPUs (Intel Xeon), summing to 3.5 min.", "r²SCAN single point, 5 runs: from 37 s (8 atoms, 1,360 k-points) to 83 s (12 atoms, 221 k-points, cell with vacuum) on 4 vCPUs, summing to 5.1 min.", "r²SCAN single point, 3 runs (cell with vacuum): from 27 s (20 atoms, 169 k-points) to 1.8 min (32 atoms, 85 k-points) on 16 vCPUs, summing to 2.8 min.", "Together these used 3.1 vCPU-hours.", "These runs were for 4 cuts of its faces together."]}}